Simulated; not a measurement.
{"formula": "PbSe2", "space_group": "Pa-3", "property": "point defect", "of": {"defect": "S on Se's site"}, "method": {"name": "r²SCAN+rVV10 supercell at one k-point, searched from several starting structures in PBEsol, corrected for its size, and set against HSE06's band edges", "program": "VASP 6.6.1, with our DFT code for the band edges and the permittivity, and pydefect 0.10.1 for the correction"}, "notes": ["Charges from +2 to −2 were calculated, in a supercell of 48 atoms whose images lie 12.4 Å apart. There, at one mean-value k-point, away from Γ, VASP relaxed 15 defect structures with PBEsol, and then, with r²SCAN+rVV10, the best at each charge that the defect held. A relaxation stops, often at its first step in the second functional, once it is predicted to gain under 4 meV more in the first or 8 meV in the second, and that gain is counted. One that runs out of steps may have up to 50 meV left. The size correction (after Kumagai and Oba) uses a static permittivity of 24.", "An electron that might trap itself beside it wasn't sought. Only the nearest neighbours are listed, so longer bonds may be left out.", "The remaining notes are on the crystal's structure and ground state.", "The ground state's two gaps alone don't show whether spin–orbit coupling has inverted the bands.", "Without spin–orbit coupling, the gap in r²SCAN+rVV10 of a compound of Pb, Bi or Po can be far wider than the real one, as it is in PbTe and Bi₂Te₃.", "With spin–orbit coupling a gap in r²SCAN+rVV10 is usually too narrow, unless the bands are inverted, so it needn't be nearer the real one than the gap without."], "caution": "Some of these results are doubtful; see the notes after them.", "values": {"stable_charges": null, "transition_levels": null, "formation_energy_with_fermi_level_at_valence_band_top_eV": null, "formation_energy_with_fermi_level_in_mid_gap_eV": null}, "structure": {"cell": {"a": 7.179}, "sites": [["Pb", "4a", 0, 0, 0], ["Se", "8c", 0.4048, 0.4048, 0.4048]], "relaxed_in": "r²SCAN+rVV10", "starting_structure": "a calculated one from the Open Quantum Materials Database"}, "ground_state": {"method": "r²SCAN+rVV10", "program": "our DFT code", "energy_above_hull_meV_per_atom": 67, "magnetic_order": "none"}, "notes_on_the_results": {"notes": ["The band edges are HSE06's, by our DFT code, 0.9 eV apart. Aligned by the mean electrostatic potential, HSE06's valence-band top lies 0.11 eV below r²SCAN+rVV10's, and its conduction-band bottom 0.26 eV above r²SCAN+rVV10's, whose gap is 0.54 eV with the supercell's settings. These values leave out spin–orbit coupling, which narrows the ground state's gap by 0.44 eV. Unless it is said below, a deep level stays put while those edges move, so its depth changes by that edge's shift.", "The defect's levels aren't settled, since at a charge of −2 the whole cell rearranged. Started from the same rearrangement, the perfect supercell gains nothing that matters in PBEsol, so the rearrangement is the defect's own, and reaches too far for this cell.", "The study goes on without counting those runs of the defect, so none of the numbers below is settled. As the Fermi level rises through the gap, the defect's charge goes from 0 to −2. (0/−2) isn't settled: at a charge of −1, its hole might trap itself in so polar a crystal, and no distortion that would trap it was calculated. Whatever that state's energy, the charges 0 and −2 cross 0.05 eV above the valence-band top and 0.87 eV below the conduction-band bottom. The charge of 0 may not be stable at all, since the state at a charge of −1 may lie lower.", "At a charge of 0, it has 1 Se at 2.23 Å, where Se had 1 Se at 2.37 Å. At a charge of −2, it has 1 Se at 2.23 Å, where Se had 1 Se at 2.37 Å, and 2 Se atoms have moved 0.6 to 0.7 Å towards the defect's site.", "Formation energy, not settled: −0.78 eV with the Fermi level in mid-gap (0.05 eV at the valence-band top and −1.69 eV at the conduction-band bottom), under the conditions of growth that favour the defect most, with chemical potentials, counted from the elements at 0 K, of 0.00 eV for S and 0.00 eV for Se, in equilibrium with elemental S and elemental Se. Where the energy is below zero, the defect would form until it had moved the Fermi level. These energies put the crystal 67 meV per atom above its competing phases of other formulas, so it is taken as level with them, which narrows the chemical potentials' range or fixes them.", "At a charge of −2 at least one starting structure didn't settle, or rearranged the whole cell, and is left out.", "These further numbers aren't settled. A state at a charge of −1 isn't counted, since a carrier might trap itself more deeply. Another state at a charge of −2 isn't counted, since the whole cell rearranged. If they are counted, then by r²SCAN+rVV10's own states, at 0, −1 and −2, (−1/−2) lies 0.57 eV inside the valence band, and the charge is −2 throughout the gap. The formation energy in mid-gap is then −1.18 eV, under the conditions of growth that favour the defect most.", "The remaining notes are on the crystal's structure and ground state.", "Another structure of this formula, one from the Materials Project in space group I4/mcm, lies 37 meV per atom below the crystal."], "on_the_method": {"known_error": "This sort of defect wasn't checked systematically, but donors' levels deeper than 0.1 eV were 0.4 eV from measured ones on average, and anion vacancies' 0.6 eV; formation energies were 0.5 eV off for Schottky and Frenkel pairs, nearly all in halides, and a like calculation of neutral oxygen vacancies was 0.8 eV off."}}, "run_times": {"this_property": ["Our DFT code, r²SCAN single point, 2 runs (12 atoms): 8 s (32 k-points) and 10 s (108 k-points) on 4 vCPUs (AMD EPYC).", "Our DFT code, r²SCAN single point with band energies, 3 runs (12 atoms, 54 k-points): from 10 s (bands at 7 k-points) to 17 s (bands at 36 k-points) on 4 vCPUs (AMD EPYC), summing to 40 s.", "Our DFT code, HSE06 single point with band energies (12 atoms, 54 k-points, bands at 2 k-points): 82 s on 16 vCPUs (AMD EPYC).", "Our DFT code, r²SCAN single point with band energies (12 atoms, 54 k-points, bands at 4 k-points): 8 s on 4 vCPUs (AMD EPYC).", "Our DFT code, r²SCAN DFPT Γ-point phonons, permittivity and Born charges with their ground state (12 atoms, 54 k-points, 6×6×6 k-mesh for the density and further k-points of its own for the field's response): 64 s on 16 vCPUs (AMD EPYC).", "pydefect, finite-size charge corrections, 15 runs: 2 to 4 s each on 4 vCPUs, summing to 40 s.", "Its runs, timed or not, include those on the perfect crystal, and any on an element, but not those behind its hull of competing phases."]}}